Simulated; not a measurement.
{"formula": "PdInSn", "space_group": "Fmmm", "property": "relaxed structure and formation energy", "method": {"name": "r²SCAN", "program": "dft", "known_error": "On alloys and other crystals with few anions or none in our tests, it missed measured formation enthalpies by 0.05 eV per atom and volumes by 1.5% on average. Its competing phases and elements may have used any of our builds. Put on one zero, their energies agreed within 0.13 meV per atom in nine of ten, but about one magnetic run in fifty ended in another state."}, "notes": ["A learned potential took the relaxation's first steps, and DFT finished it. No distortion of lower symmetry was looked for, except any that an order of spins or orbitals brings, so the crystal may be unstable against one.", "The values with spin–orbit coupling rest on a further run, with no atom moved. All the others leave it out.", "The hull is built from a list of measured and predicted phases of these elements, in the same method. Most of those were relaxed by a learned potential and then loosely by DFT, which in a few left the potential's cell as it was.", "In our tests the cohesive energies of 22 transition metals missed by 0.4 eV per atom on average, and a compound carries its elements' errors in proportion.", "The states at the Fermi level are averaged over about 0.1 eV.", "The formation energy is relative to fcc Pd (ferromagnetic in r²SCAN, unlike the real metal; the moments lower that metal by about 10 meV per Pd atom), tetragonal In and grey Sn.", "r²SCAN puts grey tin, the reference for Sn, about 0.1 eV per atom too far below white tin, the metal (against the real difference in Mehl et al., arXiv:2010.07168). So a metal's formation energy can be about 0.1 eV too high for each Sn atom, as our fit to measured intermetallics also finds, with a wide scatter. That changes its energy above the hull only where elemental Sn is a competing phase."], "values": {"formation_energy_eV_per_atom": -0.368, "energy_above_hull_meV_per_atom": 70, "cohesive_energy_eV_per_atom": 3.62, "band_gap_eV": 0.0, "states_at_fermi_level_per_eV_per_atom": 0.38, "unenhanced_sommerfeld_coefficient_mJ_per_K2_per_mol_of_atoms": 0.88, "density_g_per_cm3": 9.15, "volume_Å3_per_atom": 20.56, "magnetic_order": "none", "formation_energy_with_spin_orbit_eV_per_atom": -0.364, "band_gap_with_spin_orbit_eV": 0.0, "states_at_fermi_level_with_spin_orbit_per_eV_per_atom": 0.38, "dimensions_of_bonding": 3, "is_polar": false, "nearest_neighbours_Å": {"Pd–Pd": 2.83, "Pd–Sn": 2.84, "Pd–In": 2.87}, "neighbours": {"Pd": "2 Pd at 2.83 Å, 4 Sn at 2.84 Å and 4 In at 2.87 Å", "In": "4 Pd at 2.87 Å, 3 In (1 at 2.98 and 2 at 3.27 Å) and 8 Sn (2 at 3.46, 4 at 3.54 and 2 at 3.55 Å)", "Sn": "4 Pd at 2.84 Å, 3 Sn (1 at 3.01 and 2 at 3.31 Å) and 8 In (2 at 3.46, 4 at 3.54 and 2 at 3.55 Å)"}, "lowest_mixture_of_other_formulas": [{"formula": "Pd2In3", "space_group": "P-3m1", "share_of_atoms": 0.556, "formation_energy_eV_per_atom": -0.556, "structure_is_from": "the Materials Project"}, {"formula": "PdSn2", "space_group": "Fm-3m", "share_of_atoms": 0.333, "formation_energy_eV_per_atom": -0.338, "structure_is_by_analogy": true}, {"formula": "Sn", "share_of_atoms": 0.111}], "energy_above_that_mixture_meV_per_atom": 53}, "structure": {"cell": {"a": 5.67, "b": 9.212, "c": 9.447}, "sites": [["Pd", "8f", 0.25, 0.25, 0.25], ["In", "8h", 0, 0.1618, 0], ["Sn", "8i", 0, 0, 0.3408]], "relaxed_in": "r²SCAN", "before_relaxation": {"source": "a calculated one, made by putting other elements into a structure from the Materials Project or the Crystallography Open Database and relaxing it with the learned potential PET-OMat", "space_group": "Fmmm", "cell": {"a": 5.873, "b": 9.237, "c": 9.513}, "sites": [["Pd", "8f", 0.25, 0.25, 0.25], ["In", "8h", 0, 0.1633, 0], ["Sn", "8i", 0, 0, 0.3385]]}}, "notes_on_the_results": {"notes": ["The crystal lies 70 meV per atom above another structure of this formula, one from Alexandria in space group F-43m. That structure has a formation energy of −0.438 eV per atom and 22.1 Å³ per atom, and is listed with 3 atoms in its primitive cell. On its own mesh of k-points, that structure's gap is zero in r²SCAN.", "The PdSn₂ in the mixture lies 7 meV per atom below a measured form, which is in space group I4_1/acd (COD 1536200).", "No lower state came from starting with parallel spins."]}, "run_times": {"relaxation_and_ground_state": ["The learned potential PET-MAD, first guess at the structure, which DFT may not use (6 atoms): 12 s on 4 vCPUs (AMD EPYC).", "r²SCAN single point, 5 runs (6 atoms): from 7 s (256 k-points, light settings) to 18 s (9×9×9 k-mesh) on 4 vCPUs, summing to 63 s.", "r²SCAN relaxation (6 atoms, 7×7×7 k-mesh, 5 steps): 25 s on 4 vCPUs (AMD EPYC).", "r²SCAN relaxation (6 atoms, 9×9×9 k-mesh, 5 steps): 10 s on 16 vCPUs (AMD EPYC).", "r²SCAN single point with band energies (6 atoms, 360 k-points, bands at 280 k-points): 7 s on 16 vCPUs (AMD EPYC).", "r²SCAN single point with density of states (6 atoms, 189 k-points, 1,512-point k-mesh for the density of states): 17 s on 4 vCPUs (Intel Xeon).", "r²SCAN+SOC single point with density of states (6 atoms, 189 k-points, 1,512-point k-mesh for the density of states): 20 s on 16 vCPUs (AMD EPYC).", "Together these used 18 vCPU-minutes."]}}